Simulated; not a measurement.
{"formula": "VHP2O7", "space_group": "P2_1", "property": "relaxed structure and formation energy", "method": {"name": "r²SCAN+U (U = 1 eV on V)", "program": "dft", "known_error": "On oxides and halides with a U in our tests, it missed measured formation enthalpies by 0.03 eV per atom and volumes by 1% on average. Its competing phases and elements may have used any of our builds. Put on one zero, their energies agreed within 0.13 meV per atom in nine of ten, but about one magnetic run in fifty ended in another state."}, "notes": ["The hull is built from a list of measured and predicted phases of these elements, in the same method. Most of those were relaxed by a learned potential and then loosely by DFT, which in a few left the potential's cell as it was.", "The energies of the metals with a U, and of O₂, F₂ and Cl₂, each have a shift that is fitted to measured formation enthalpies.", "A label such as P1 counts that element's sites, in the structure's order.", "The formation energy is relative to V's fitted energy, H₂ molecules, black P (measured enthalpies usually start from red P or else from white P, which lies higher) and O₂'s fitted energy.", "In our tests on oxides, the gap in r²SCAN with a U missed measured ones by 0.5 eV on average, and was about as often too wide as too narrow.", "r²SCAN+U can choose the wrong magnetic order, or give one to a crystal that really has none."], "caution": "Some of these results are doubtful; see the notes after them.", "structure": {"cell": {"a": 4.914, "b": 7.801, "c": 7.253, "beta": 111.29}, "sites": [["V", "2a", 0.042, 0, 0.2343], ["H", "2a", 0.2237, 0.1853, 0.9221], ["P", "2a", 0.3638, 0.8197, 0.9583], ["P", "2a", 0.3597, 0.7108, 0.5785], ["O", "2a", 0.2219, 0.6521, 0.9723], ["O", "2a", 0.1867, 0.5563, 0.5932], ["O", "2a", 0.2472, 0.9743, 0.027], ["O", "2a", 0.2423, 0.8033, 0.3825], ["O", "2a", 0.3155, 0.1748, 0.3662], ["O", "2a", 0.2939, 0.3032, 0.9141], ["O", "2a", 0.3424, 0.8538, 0.7394]], "relaxed_in": "r²SCAN+U (U = 1 eV on V)", "before_relaxation": {"source": "a calculated one from the Open Quantum Materials Database", "space_group": "P2_1", "cell": {"a": 4.798, "b": 7.756, "c": 6.943, "beta": 108.67}, "sites": [["V", "2a", 0.0251, 0, 0.235], ["H", "2a", 0.2262, 0.1852, 0.9266], ["P", "2a", 0.3645, 0.8273, 0.9525], ["P", "2a", 0.3822, 0.7082, 0.563], ["O", "2a", 0.2215, 0.6605, 0.9771], ["O", "2a", 0.2253, 0.5445, 0.5916], ["O", "2a", 0.2428, 0.9887, 0.018], ["O", "2a", 0.251, 0.7942, 0.36], ["O", "2a", 0.2867, 0.1812, 0.3862], ["O", "2a", 0.2924, 0.309, 0.9199], ["O", "2a", 0.3488, 0.8576, 0.7243]]}}, "values": {"formation_energy_eV_per_atom": -2.316, "energy_above_hull_meV_per_atom": 21, "band_gap_eV": 1.55, "gap_is_direct": true, "least_direct_gap_eV": 1.55, "density_g_per_cm3": 2.9, "volume_Å3_per_atom": 11.78, "magnetic_order": "ferromagnetic", "kind_of_order_is_decided_in_this_method": false, "net_moment_μB_per_formula_unit": 2.0, "dimensions_of_bonding": 3, "is_polar": true, "nearest_neighbours_Å": {"H–O": 0.99, "P–O": 1.5, "V–O": 1.91}, "neighbours": {"V": "6 O at 1.91 to 2.22 Å [VO₆ octahedron, uneven bonds, angles 82 to 99°]", "H": "1 O at 0.99 Å, facing 1 O at 1.80 Å (O–H···O 155°)", "P1 and P2": "4 O at 1.50 to 1.64 Å", "O1, O2, O3, O4 and O5": "1 P at 1.50 to 1.52 Å and 1 V at 1.91 to 2.10 Å (P–O–V 131 to 148°)", "O6": "1 H at 0.99 Å, 1 P at 1.60 Å and 1 V at 2.22 Å (P–O–V 131°)", "O7": "2 P at 1.57 and 1.64 Å (127° apart)"}, "lowest_mixture_of_other_formulas": [{"formula": "VH2P3O10", "space_group": "P2_1/c", "share_of_atoms": 0.727, "formation_energy_eV_per_atom": -2.232, "structure_is_from": "the Materials Project"}, {"formula": "VPO4", "space_group": "Cmcm", "share_of_atoms": 0.273, "formation_energy_eV_per_atom": -2.574, "structure_is_from": "the Materials Project"}], "energy_above_that_mixture_meV_per_atom": 9}, "notes_on_the_results": {"notes": ["DFT reaches this structure both by itself and after a learned potential has taken the relaxation's first steps. No distortion of lower symmetry was looked for, except any that an order of spins or orbitals brings, so the crystal may be unstable against one.", "The lowest orders that were compared lie within 1 meV per magnetic atom of each other, so in this method the crystal would order only below about 10 K, if at all, unless other pairs of spins couple more strongly.", "Through its 6 O, V shares corners with 6 P. Through its 4 O, each P shares corners with 3 V and 1 P (P–O–P 127°).", "The crystal lies 21 meV per atom above another structure of this formula, one built by analogy with a form of FeHP₂O₇, in space group P2_1/c. That structure has a formation energy of −2.337 eV per atom and 11.3 Å³ per atom, and is listed with 44 atoms in its primitive cell. On its own mesh of k-points, that structure's gap is 1.6 eV in r²SCAN+U (a full calculation may find another magnetic order, and a gap that differs by about 1 eV).", "The magnetic order is undecided, since the lowest states are too close to rank with confidence.", "The gap depends on the order: in r²SCAN+U and on the same k-points, another state, with opposed spins and no net moment, has a gap that is 0.18 eV wider.", "Occupations of the d shells' natural orbitals, out of 1 for each spin, with U = 1 eV on V: V, majority 0.99 × 2, 0.23, 0.19, 0.14 and minority 0.20, 0.18, 0.10, 0.07, 0.06.", "The electrons with a U may settle in several states, and this is the lowest that a search found in this cell.", "The band gap is direct, at the zone-boundary point k = (0.5, 0, 0). Both edges of the gap belong to the majority spin. Here k is in the reciprocal axes of the conventional cell."]}, "run_times": {"relaxation_and_ground_state": ["The learned potential PET-OMat, first guess at the structure, which DFT may not use (22 atoms): 10 s on 4 vCPUs (AMD EPYC).", "r²SCAN+U single point, 8 runs (22 atoms): from 14 s (40 k-points, light settings) to 54 s (40 k-points, spin-polarised) on 4 vCPUs, summing to 4.2 min.", "r²SCAN+U single point, 16 runs (spin-polarised): from 16 s (22 atoms, 48 k-points, light settings) to 1.8 min (22 atoms, 144 k-points) on 16 vCPUs, summing to 8.0 min.", "r²SCAN+U search for the lowest filling of the orbitals, 3 runs (22 atoms, 12 k-points, spin-polarised, light settings): 32 s to 6.1 min each on 4 vCPUs (Intel Xeon), summing to 8.7 min.", "r²SCAN+U relaxation, 2 runs (22 atoms, spin-polarised): 33 s (40 k-points, 10 steps) and 68 s (24 k-points, 8 steps) on 16 vCPUs.", "r²SCAN+U single point with band energies, 3 runs (22 atoms, 144 k-points, spin-polarised): from 30 s (bands at 20 k-points) to 45 s (bands at 103 k-points) on 16 vCPUs (AMD EPYC), summing to 1.8 min.", "Together these used 3.9 vCPU-hours."]}}